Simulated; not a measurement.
{"formula": "GeS2", "space_group": "I-42d", "property": "point defect", "of": {"defect": "interstitial S"}, "method": {"name": "r²SCAN supercell at one k-point, searched from several starting structures in PBEsol, corrected for its size, and set against HSE06's band edges", "program": "VASP 6.6.1, with our DFT code for the band edges and the permittivity, and pydefect 0.10.1 for the correction", "known_error": "This sort of defect wasn't checked systematically, but donors' levels deeper than 0.1 eV were 0.4 eV from measured ones on average, and anion vacancies' 0.6 eV; formation energies were 0.5 eV off for Schottky and Frenkel pairs, nearly all in halides, and a like calculation of neutral oxygen vacancies was 0.8 eV off."}, "notes": ["Charges from +4 to −2 were calculated, in a supercell of 48 atoms whose images lie 11.4 Å apart. There, at one mean-value k-point, away from Γ, VASP relaxed 27 defect structures with PBEsol, and then, with r²SCAN, the best at each charge that the defect held. A relaxation stops, often at its first step in the second functional, once it is predicted to gain under 4 meV more in the first or 8 meV in the second, and that gain is counted. One that runs out of steps may have up to 50 meV left. The size correction (after Kumagai and Oba) uses a static permittivity of 7.5 to 9.0 by axis.", "The remaining notes are on the crystal's structure and ground state.", "The measured crystal that matches it was made under high pressure, and may be only metastable at normal pressure.", "A real form can lie above another if it is made at high pressure or temperature. DFT can also misrank two forms, as r²SCAN puts rutile above anatase, and hcp Co above bcc.", "The gap in r²SCAN is typically 20 to 30% too narrow, by our tests."], "caution": "Some of these results are doubtful; see the notes after them.", "values": {"host_band_gap_eV": 3.7, "stable_charges": [2, 1, 0], "further_charges_may_be_stable": true, "transition_levels": [{"charges": "+2/+1", "above_valence_band_eV": 0.55, "below_conduction_band_eV": 3.15}, {"charges": "+1/0", "above_valence_band_eV": 0.58, "below_conduction_band_eV": 3.12}], "formation_energy_with_fermi_level_at_valence_band_top_eV": {"+3": 0.65, "+2": -0.17, "+1": 0.38, "0": 0.97}, "formation_energy_with_fermi_level_in_mid_gap_eV": 0.97, "growth_for_these_energies": {"favours_the_defect": "most", "chemical_potentials_from_elements_at_0_K_eV": {"S": 0.0}, "in_equilibrium_with": ["elemental S"]}, "opposite_growth": {"chemical_potentials_from_elements_at_0_K_eV": {"S": -0.59}, "in_equilibrium_with": ["elemental Ge"], "adds_to_formation_energy_eV": 0.59}, "unpaired_electrons": {"+2": 0, "+1": 1, "0": 0}, "capture_of_a_carrier": {"charge_before": 1, "captures": "electron", "zero_phonon_line_eV": 3.11, "relaxation_energy_eV": 0.44, "mean_phonon_energy_meV": 28, "huang_rhys_factor": 15.9, "classical_barrier_to_nonradiative_capture_eV": 4.05, "emission_peak_if_radiative_eV": 2.67, "emission_width_at_300_K_eV": 0.37}}, "structure": {"cell": {"a": 5.676, "c": 9.018}, "sites": [["Ge", "4a", 0, 0, 0], ["S", "8d", 0.2283, 0.25, 0.125]], "relaxed_in": "r²SCAN", "starting_structure": "a measured one from the Crystallography Open Database"}, "ground_state": {"method": "r²SCAN", "program": "our DFT code", "energy_above_hull_meV_per_atom": 7, "magnetic_order": "none"}, "notes_on_the_results": {"notes": ["Aligned by the mean electrostatic potential, HSE06's valence-band top lies 0.39 eV below r²SCAN's, and its conduction-band bottom 0.32 eV above r²SCAN's, whose gap is 2.99 eV with the supercell's settings. Unless it is said below, a deep level stays put while those edges move, so its depth changes by that edge's shift.", "At a charge of −2, it has 1 S at 2.06 Å and 1 Ge at 2.34 Å, and one S atom has moved 1.3 Å off its site. At a charge of 0, it has 1 S at 2.05 Å and 1 Ge at 2.24 Å, and one S atom has moved 1.0 Å away from it. At a charge of +1, with one unpaired electron and 54% of the atoms' spin on two S, it has 1 S at 1.99 Å and 1 Ge at 2.30 Å, and one S atom has moved 1.0 Å away from it. At a charge of +2, it has 2 S at 2.06 to 2.10 Å.", "At a charge of +1 the defect can capture an electron from the conduction-band bottom, which frees 3.11 eV. The atoms then move, by 3.8 amu^½ Å in mass-weighted distance, and give 0.44 eV to phonons, so the emission peaks at 2.67 eV. Of that relaxation, 0.10 eV is the correction for the cell's size, mostly for the ions' polarisation beyond it. The motion and its forces are only those within the cell. By the forces that set off that motion, the phonons' mean energy is 28 meV, and so the Huang–Rhys factor is 16. That makes the band 0.26 eV wide at half its height in the cold, and 0.37 eV at 300 K. The two states' parabolas cross 4.1 eV up, which is the classical barrier to capture without light. Any error in HSE06's gap passes into these energies. Stiff modes rule the phonons' mean energy, so the Huang–Rhys factor is a lower bound. The electron is taken from its band's edge, though by this method it first traps itself in this crystal, by 0.43 eV, which would lower the zero-phonon line by as much. In our tests in GaN, this method's emission peaks were 0.15 to 0.9 eV too low.", "At a charge of −2 at least one starting structure didn't settle, or rearranged the whole cell, and is left out.", "At a charge of −2, but for the move of the conduction-band bottom to HSE06's, electrons are bound hardly more deeply than in the perfect crystal, if at all, and may lie on the host. So that charge isn't counted. Whether a charge more negative than 0 is stable isn't known, since that turns on an energy that this method can't give.", "These numbers aren't settled, and are only for information. With the Fermi level at the valence-band top, the formation energy came out at 4.24 eV at a charge of −1 and 7.42 eV at −2. Counted from the valence-band top, the runs put the level (0/−2) at 3.23 eV.", "With the Fermi level at the valence-band top, the formation energy is 0.96 eV at a charge of +4. By these runs that charge is never stable, and in a larger cell the defect may not keep it.", "With the Fermi level less than 0.08 eV above the valence-band top its energy is below zero, so it would form until it had pushed the Fermi level back.", "At a charge of +3, where it isn't stable, the last carriers may be the band's own, which only so small a cell holds near the defect. The size correction reaches 2.3 eV, so the energy at a charge of +3 is less sure. The charge +1 is stable by only 0.02 eV, which is within this method's error, so it may not be stable at all. Each charge's spin was chosen in PBEsol, at a k-point that splits degenerate levels, so a higher one may be the true one. Only the nearest neighbours are listed, so longer bonds may be left out. HSE06 often makes so wide a gap too narrow, by a few tenths of an eV or, in the widest, by over 2 eV, so levels may lie further from one edge or both than is given, and one just inside the true gap may be missed. The edges' error also passes into the formation energies of charged states, and of those with a shallow or localised carrier.", "The remaining notes are on the crystal's structure and ground state.", "Its volume ends 6% larger than in the measured structure from which it began, which is beyond the usual error.", "The crystal lies 7 meV per atom above another structure of this formula, a measured one (COD 2106673) in space group P2_1/c, whose strongest bonds, judged by their lengths, form layers."]}, "run_times": {"this_property": ["Our DFT code, r²SCAN single point (6 atoms, 75 k-points): 5 s on 4 vCPUs (AMD EPYC).", "Our DFT code, HSE06 single point with band energies (6 atoms, 75 k-points, bands at 7 k-points): 40 s on 16 vCPUs (AMD EPYC).", "Our DFT code, r²SCAN single point with band energies (6 atoms, 5×5×5 k-mesh, bands at 4 k-points): 6 s on 4 vCPUs (AMD EPYC).", "Our DFT code, r²SCAN DFPT Γ-point phonons, permittivity and Born charges with their ground state (6 atoms, 75 k-points, further k-points of its own for the field's response): 14 s on 16 vCPUs (AMD EPYC).", "pydefect, finite-size charge corrections, 32 runs: 1 to 3 s each on 4 vCPUs (AMD EPYC), summing to 64 s.", "Its runs, timed or not, include those on the perfect crystal, and any on an element, but not those behind its hull of competing phases."]}}